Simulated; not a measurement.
{"property": "capture of carriers at a defect's level", "host": "rutile GeO₂", "formula": "GeO2", "space_group": "P4_2/mnm", "defect": "Mn on a site of Ge", "symbol": "Mn_Ge", "level": "(0/-1)", "series": ["Capture at the levels of Mn_Ge in rutile GeO₂", "Capture at the (0/-1) level of Mn_Ge in rutile GeO₂, alone and with a neighbouring defect", "Capture at the (0/-1) level of defects on a site of Ge in rutile GeO₂", "Capture at the (0/-1) level of Mn on a cation's site, in several hosts"], "method": "Every value is calculated by DFT, and not measured, in our plane-wave PAW DFT code. Each is under its method's name: the screened hybrid HSE06; DD-r²SCAN, which is r²SCAN with a share of 1/ε∞ = 0.249 of unscreened exact exchange; the middle-range hybrid HISS; or plain r²SCAN, whose gap is too narrow. The cell has 144 sites, on r²SCAN's lattice, with one mean-value k-point and smooth cutoffs centred on 510 eV (HSE06 and HISS) and 540 eV (DD-r²SCAN and r²SCAN). Each charge's start came from a search of many sites, shapes and spins in r²SCAN and HSE06. HSE06 relaxed those starts. To find two states that a downhill path joins, one charge's structure is then given the other charge and relaxed. Each method relaxed both states at those spins, and followed each along the line through the minima, with closed shells kept unpolarised. Lower electronic states were searched for at both minima's structures, and not at the other points. The points take a looser SCF tolerance than the default, which moved a test's energy by under 0.2 meV. Where the carrier leaves its orbital on the defect, the difference of the two curves is extended as a straight line. Levels have Kumagai and Oba's correction (Phys. Rev. B 89, 195205), and count from that method's own band edges. The ions beyond the cell are added, as a second vibration that a point charge displaces, to the relaxation energies, Huang–Rhys factors, light, barriers and cross-sections. Cross-sections follow Alkauskas, Yan and Van de Walle (Phys. Rev. B 90, 075202), on each method's anharmonic curves. All take HSE06's electron–phonon coupling with the bands within 26 meV of the edge, uncorrected for the cell's charge, and a point charge's Sommerfeld factor at HSE06's harmonic mean mass. That analysis is by our own code. There is no spin–orbit coupling, dispersion term, vibrational entropy or narrowing of the gap by vibrations.", "lab_check": {"result": "This kind missed most of the marks that were set before it was compared with measurements. Only its levels passed. The figures are HSE06's, mostly for Si, Ge and GaN, and no gate oxide or silicon nitride was checked.", "levels": "Passed in HSE06 and DD-r²SCAN, and missed in the other two. 55 of 57 were found, and missed by 0.13 eV on average (10% of the gap), and by up to 0.67. DD-r²SCAN's missed by 0.13, HISS's by 0.18 and r²SCAN's by 0.28. Differences within a host missed by 0.14 eV, which is 90% of their mean size, though those over 0.2 eV had the right sign in 93% of pairs. The only three in oxides (Ga₂O₃ and ZnO) were all about 0.4 eV too shallow (34 to 71% of their depth). HSE06's gaps of GaN and AlN are 8% too narrow, and the other hybrids' 5 to 16% too wide. Oxides' gaps may be further off.", "relaxation_energies": "Missed. 20 were too large by 0.17 eV on average (53% of the measured mean), as an offset and not a factor, and the other hybrids' were larger still. In GaN about 0.07 eV of that comes from how the measured ones are defined. Changes within a host were good to 28%, and those over 0.1 eV had the right sign in 96% of pairs. Ten phonon energies were 37% too low, largely as they leave out the ions beyond the cell.", "light": "Missed. All 16 energies were too low, by 0.45 eV on average (17%; DD-r²SCAN's missed by 12% and HISS's by 11%) and by up to 1.3 in ZnO, though changes over 0.2 eV within a host all had the right sign. Ten widths in GaN were within 11% on average, but their order was unreliable.", "cross_sections": "Missed badly. 30 of 44 got a value. The 16 that release under three times their relaxation energy were off by a median factor of 10, and by up to 10⁵. The other 14 were off by a median factor of about 6,000, and by up to 10¹⁰ or more, nearly all too low, as were all 7 at attractive centres.", "barriers": "Missed. The cross-sections' own had a value for only 11, which missed by 0.02 eV on average, or as much as their size. Of the 16 classical barriers on the curves, 8 were under 0.1 eV, and the rest were 0.12 to 2.3 eV. So a high barrier or a small cross-section here doesn't show that the real capture is slow."}, "known_error": "A random sample, of 69 levels of 25 defects, was repeated in HSE06 in a cell about twice as large, at one k-point. In gaps over 2 eV the levels moved by 0.3% of the gap on average, the relaxation energies by 1.5% of their mean and the barriers by 5% of theirs. In narrower gaps those were 1.3%, 7% and 27%, the last mostly in a few cases. Cross-sections typically moved under twofold, but at worst by over 10⁵ (in Ge). By the later, fuller set of those repeats, about one in nine distances between the minima, and one in seven Huang–Rhys factors, moved by 10% or more. Searching 26 crossings in all coordinates changed their barriers by about 20% of their mean, and lowered 5 by over 0.1 eV. In a small cell, VASP's HSE06 repeated 172 sums of the two relaxation energies to 0.3% of their mean in the wider gaps, and to 0.5% in the narrower. In one more it ended in another electronic state, and was 55% higher. A barrier that rests on an extended curve is rough. Searching 47 defects again, with three times the random moves, found a state that was over 0.1 eV lower at 5 of their 154 stable charges (3%), all in oxides.", "definitions": "Q is the mass-weighted distance along the straight line from the higher charge's minimum (x = 0) to the lower's (x = 1). A charge's relaxation energy is its energy at the other's structure above its own minimum. Its phonon energy is from the cell's curvature along Q about that minimum, and its Huang–Rhys factor counts the phonons in its relaxation. A barrier on the curves is the least classical energy at which the two states meet, with the carrier at its band's edge. Tunnelling or a crossing off the line can make a real activation energy far lower, and a repulsive centre's field adds to it. Marcus's is (released − λ)²/4λ, for the mean relaxation energy λ, where the two are within twofold. A capture is inverted if it releases more than the final charge's relaxation energy. Light's energies are vertical ones, between the level and that band's edge. They're given where they lie in the gap and both charges keep the carrier on the defect, and don't show that it glows. A width is at half height, for a Gaussian. It takes one vibration along the line for all those in the cell, and so is narrower than they would give wherever soft and stiff ones both take part. A cross-section is for direct capture by many phonons alone, into one final structure, and is the coefficient over √(3kT/m), with the density-of-states mass. It leaves out capture through excited or hydrogen-like states, other vibrations, Auger capture and light, so a real one can be far larger. The carrier is taken to be in its band, though many oxides trap holes by themselves. A host's atom between the sites, with an empty site beside it, has sometimes just swung aside by about 1 Å, with its bonds whole. A small v is a vacancy.", "notes_with_values_in_HSE06_unless_they_name_another_method": ["Some of these results are doubtful; see the notes after them."], "band_gap_eV": {"HSE06": 3.77, "DD-r²SCAN": 5.0, "HISS": 5.04, "r²SCAN": 2.5}, "level_above_valence_band_eV": {"HSE06": 2.46, "DD-r²SCAN": 2.79, "HISS": 2.65, "r²SCAN": 2.2}, "distance_between_the_minima_u½Å": {"HSE06": 1.27, "DD-r²SCAN": 1.3, "HISS": 1.33, "r²SCAN": 1.19}, "longest_move_of_an_atom_Å": {"HSE06": 0.14, "DD-r²SCAN": 0.14, "HISS": 0.14, "r²SCAN": 0.12}, "part_of_each_relaxation_energy_from_ions_beyond_the_cell_eV": 0.32, "states": [{"charge": 0, "net_spin_μB": 3, "structure_in_HSE06": "One Mn lies on a 6-fold site of Ge, with 6 O at 1.88 to 1.90 Å.", "relaxation_energy_eV": {"HSE06": 1.11, "DD-r²SCAN": 1.16, "HISS": 1.2, "r²SCAN": 1.01}, "phonon_energy_meV": {"HSE06": 66, "DD-r²SCAN": 66, "HISS": 66, "r²SCAN": 66}, "Huang_Rhys_factor": {"HSE06": 16.0, "DD-r²SCAN": 16.0, "HISS": 17.0, "r²SCAN": 14.0}}, {"charge": -1, "net_spin_μB": 4, "relaxation_energy_eV": {"HSE06": 1.19, "DD-r²SCAN": 1.25, "HISS": 1.31, "r²SCAN": 1.02}, "phonon_energy_meV": {"HSE06": 66, "DD-r²SCAN": 67, "HISS": 67, "r²SCAN": 66}, "Huang_Rhys_factor": {"HSE06": 17.0, "DD-r²SCAN": 17.0, "HISS": 18.0, "r²SCAN": 14.0}}], "electron_capture": {"reaction": "Mn_Ge(0) + e⁻ → Mn_Ge(-1)", "centre": "neutral", "energy_released_eV": {"HSE06": 1.32, "DD-r²SCAN": 2.21, "HISS": 2.39, "r²SCAN": 0.3}, "barrier_on_the_curves_eV": {"HSE06": 0.0}, "Marcus's_barrier_eV": {"HSE06": 0.01, "DD-r²SCAN": 0.21, "HISS": 0.25, "r²SCAN": 0.12}, "emitted_light_eV": {"HSE06": 0.13, "DD-r²SCAN": 0.96, "HISS": 1.08}, "its_width_at_0_K_eV": {"DD-r²SCAN": 0.73, "HISS": 0.75}, "absorbed_light_that_frees_the_carrier_eV": {"HSE06": 2.43, "DD-r²SCAN": 3.36, "HISS": 3.59, "r²SCAN": 1.32}, "direct_multiphonon_cross_section_at_300_K_cm²": {"HSE06": 6.6e-16, "DD-r²SCAN": 2.9e-17, "HISS": 1.5e-17, "r²SCAN": 8e-18}, "its_range_among_the_hybrids_in_decades": 1.6, "in_HSE06": {"coupling_eV_per_u½Å": 0.024, "coupling_taken_at": "Mn_Ge(-1)", "Sommerfeld_factor_at_300_K": 1.0, "coefficient_at_300_K_cm³_per_s": 1.5e-08, "cross_section_cm²": {"150 K": 9.7e-16, "450 K": 5.1e-16}, "its_activation_energy_near_300_K_eV": -0.02}}, "hole_capture": {"reaction": "Mn_Ge(-1) + h⁺ → Mn_Ge(0)", "centre": "attractive", "energy_released_eV": {"HSE06": 2.46, "DD-r²SCAN": 2.79, "HISS": 2.65, "r²SCAN": 2.2}, "Marcus's_barrier_eV": {"HSE06": 0.37, "DD-r²SCAN": 0.53, "HISS": 0.39, "r²SCAN": 0.35}, "emitted_light_eV": {"HSE06": 1.35, "DD-r²SCAN": 1.64, "HISS": 1.45, "r²SCAN": 1.19}, "its_width_at_0_K_eV": {"HSE06": 0.65, "DD-r²SCAN": 0.66, "HISS": 0.67, "r²SCAN": 0.63}, "absorbed_light_that_frees_the_carrier_eV": {"HSE06": 3.64, "DD-r²SCAN": 4.04, "HISS": 3.96}, "doubts_on_the_cross_section": "The coupling along the line is very weak, as it is where symmetry forbids it, so other vibrations, or a band just past the edge, may carry the capture. An attractive centre often captures much faster through its hydrogen-like states.", "direct_multiphonon_cross_section_at_300_K_cm²": {"HSE06": 1e-23, "DD-r²SCAN": "under 1e-24", "HISS": 5.7e-24, "r²SCAN": 3.6e-23}, "in_HSE06": {"coupling_eV_per_u½Å": 0.0, "coupling_taken_at": "Mn_Ge(0)", "Sommerfeld_factor_at_300_K": 14.0, "coefficient_at_300_K_cm³_per_s": 1.1e-16, "cross_section_cm²": {"150 K": 1.2e-23, "450 K": 1.7e-23}, "its_activation_energy_near_300_K_eV": 0.02}}, "agreement_between_methods": {"the_level_lies": {"in the gap's upper half": "HSE06, DD-r²SCAN, HISS and r²SCAN"}, "the_lower_barrier_on_the_curves_is": {"the electron's": "HSE06, DD-r²SCAN, HISS and r²SCAN"}, "the_electron's_capture_is": {"inverted": "HSE06, DD-r²SCAN and HISS", "not inverted": "r²SCAN"}, "the_hole's_capture_is": {"inverted": "HSE06, DD-r²SCAN, HISS and r²SCAN"}, "range_of_λ_among_the_hybrids_as_percent_of_its_mean": 9}, "atoms_in_HSE06": {"orbital_that_takes_the_carrier": "By Löwdin's projections at x = 0.5 and one k-point, which can make like atoms differ, it has 54% on Mn1 (mostly d), 12% on O5 (mostly p) and 12% on O6 (mostly p), and 1% on the half of the atoms that is furthest from the defect.", "bonds_and_near_distances_that_change_most_Å_from_0_to_-1": ["O5–Mn1 1.905 → 2.040", "O6–Mn1 1.905 → 2.040", "O7–Ge3 1.918 → 1.843", "O8–Ge3 1.917 → 1.843", "O5–Ge1 1.878 → 1.805", "Ge2–O6 1.878 → 1.805"], "columns": "atom | place at x = 0, in Å from the defect's middle | move to x = 1, in Å | moments at x = 0 and 1, in μB | Bader charges likewise", "about_those_places": "The cell is periodic, and some of these atoms lie nearer to each other, or to the defect's middle, by their images in the next cell than by these places."}, "curves_in_HSE06": {"columns": "x | Q in u½Å | the cell's energy in eV above its own minimum, of Mn_Ge(0) | of Mn_Ge(-1). Brackets mark a point that the curve leaves out, as one charge's electrons are changing their state there or before it, and a dash one that wasn't obtained.", "points": ["-1.66 | -2.11 | 2.623 | –", "-1.25 | -1.58 | 1.417 | –", "-0.84 | -1.06 | 0.613 | (2.623)", "-0.42 | -0.53 | 0.148 | 1.753", "0.00 | 0.00 | 0.000 | 0.863", "0.25 | 0.32 | 0.051 | 0.483", "0.50 | 0.63 | 0.202 | 0.213", "0.75 | 0.95 | 0.447 | 0.053", "1.00 | 1.27 | 0.786 | 0.000", "1.41 | 1.78 | 1.526 | 0.138", "1.85 | 2.34 | 2.586 | 0.599", "2.29 | 2.91 | 3.930 | 1.401", "2.76 | 3.50 | (4.952) | 2.603"]}, "host_crystal": {"primitive_cell_Å": ["0.0000 0.0000 2.8701", "4.4116 0.0000 0.0000", "0.0000 4.4116 0.0000"], "supercell_matrix": [[3, 0, 2], [-3, 2, 0], [-3, 0, 2]], "nearest_image_Å": 12.3, "means_over_directions_in_r²SCAN": {"optical_permittivity": 4.02, "static_permittivity": 13.1, "mean_longitudinal_optical_phonon_meV": 91}, "masses_of_one_band_and_valley_in_HSE06": {"electron": {"density_of_states": 0.27, "harmonic_mean": 0.27}, "hole": {"density_of_states": 1.3, "harmonic_mean": 1.3}}}, "notes_on_the_results": {"notes_with_values_in_HSE06_unless_they_name_another_method": ["At the other charge's structure Mn_Ge(-1) has a lower electronic state than the one whose values are given: by 0.17 eV in HSE06 (net spin 2 μB) and 0.30 eV in r²SCAN (net spin 2 μB)."]}, "run_times": ["HSE06 relaxation and search for lower electronic states in our DFT code, 3 runs (144 atoms): 26 to 29 s each on one H100.", "HSE06 in our DFT code: both charges' relaxations, the points of both curves, and the searches for lower electronic states (144 atoms): 188 s on one H100.", "HSE06 relaxation of the perfect supercell, and band edges in the primitive cell, in our DFT code (144 atoms): 15 s on one H100.", "HSE06 electron–phonon couplings with the band edges in our DFT code (144 atoms): 149 s on one H100.", "DD-r²SCAN in our DFT code: both charges' relaxations, the points of both curves, and the searches for lower electronic states (144 atoms): 381 s on one H100.", "DD-r²SCAN relaxation of the perfect supercell, and band edges in the primitive cell, in our DFT code (144 atoms): 16 s on one H100.", "HISS in our DFT code: both charges' relaxations, the points of both curves, and the searches for lower electronic states (144 atoms): 306 s on one H100.", "HISS relaxation of the perfect supercell, and band edges in the primitive cell, in our DFT code (144 atoms): 26 s on one H100.", "r²SCAN in our DFT code: both charges' relaxations, the points of both curves, and the searches for lower electronic states (144 atoms): 964 s on 32 vCPUs (AMD EPYC 9755).", "r²SCAN relaxation of the perfect supercell, and band edges in the primitive cell, in our DFT code (144 atoms): 33 s on 32 vCPUs (Intel Xeon)."]}